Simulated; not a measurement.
{"formula": "Ba2MgZn4Sn3", "space_group": "P-4m2", "property": "optical response and colour of a metal", "method": {"name": "r²SCAN", "program": "dft", "known_error": "In our tests on 21 metals, its reflectance near 633 nm missed the measured one by 4 percentage points in the median, but by 19 to 28 in copper, TiN and AuAl₂, and in an earlier test by 38 in VN."}, "notes": ["The spectrum is that of independent particles, without local fields or spin–orbit coupling. The free electrons' damping isn't calculated, but taken as 0.1 eV. The transitions between bands are smeared by 0.1 eV, and their lifetimes, which would smooth peaks and dips, are left out.", "A reflectance is a flat surface's at normal incidence, and the colour is that of its mirror reflection in daylight. They and ε are means over polarisations. The film is free-standing and has that mean ε, and the sunlight is AM1.5G. The sphere is far smaller than the wavelength, and a value for a range is a mean over photon energy.", "The lowest plasmon is taken as the first energy at which ε₁ rises through zero with an ε₂ under 2, or under 5 if that zero is sharp. The strongest peak of energy loss can lie far higher. Over 8 eV ε₁ often grazes zero, so the plasmon can be many eV wide, and another zero could have counted. Its energy hasn't been tested against measurement."], "values": {"unscreened_plasma_energy_of_free_electrons_eV": 3.43, "least_unscreened_plasma_energy_over_polarisations_eV": 2.05, "polarisation_of_plasmon_and_onset": "across c", "lowest_plasmon_eV": 11.3, "interband_onset_eV": null, "reflectance_percent": {"450 nm": 54, "550 nm": 55, "633 nm": 53, "650 nm": 52}, "permittivity_at_633_nm": {"ε1": 6.4, "ε2": 23}, "interband_ε2": {"0.5 eV": 32, "0.75 eV": 23, "1 eV": 18, "1.25 eV": 19, "1.5 eV": 22, "2 eV": 24, "3 eV": 19, "5 eV": 5.5}, "colour_CIELAB": {"L*": 79, "a*": -1, "b*": 0, "C*": 1}, "sunlight_absorbed_by_an_opaque_piece_percent": 45, "daylight_through_a_10_nm_film_percent": 19, "width_of_hyperbolic_range_eV": 0.0, "absorption_of_a_small_sphere_in_water_um2_per_um3": {"400 to 700 nm": 12, "700 to 1350 nm": 5.3}, "mean_interband_ε2_from_800_to_2500_nm": 21}, "structure": {"cell": {"a": 4.66, "c": 11.625}, "sites": [["Ba", "2g", 0, 0.5, 0.2616], ["Mg", "1a", 0, 0, 0], ["Zn", "1c", 0.5, 0.5, 0.5], ["Zn", "1d", 0, 0, 0.5], ["Zn", "2g", 0, 0.5, 0.8633], ["Sn", "1b", 0.5, 0.5, 0], ["Sn", "2g", 0, 0.5, 0.6289]], "relaxed_in": "r²SCAN", "starting_structure": "a calculated one from the Alexandria database"}, "ground_state": {"method": "r²SCAN", "program": "dft", "energy_above_hull_meV_per_atom": 53, "magnetic_order": "none"}, "notes_on_the_results": {"notes": ["The free electrons' plasma energy is 3.43 eV (3.9 across c and 2.1 along c). The plasmon is given for light polarised across c, where the crystal conducts best. That polarisation's ε₁ first rises through zero at 0.98 eV, but with an ε₂ of 13 that is too damped to count as a plasmon. The lowest zero that is sharp, or has little loss, is the plasmon at 11.30 eV.", "Up to 8 eV, the mean ε₂ of the transitions between bands has a local peak of 25 at 2.1 eV. For light polarised across c, the ε₂ of the transitions between bands is already over 1 at 0.3 eV, the lowest energy that is looked at, so no onset is given. A clear window, in which it stays under 1 just above the plasmon, is looked for only where the plasmon lies under 5 eV.", "Between 0.5 and 5 eV, a small sphere of it in water absorbs with its most prominent peak at 0.95 eV, where its cross-section for each volume is 6.2 μm² per μm³ and ε is −2.1 + 12i for the polarisation that absorbs most. By 5 eV that cross-section has risen further, to 96. The sphere's plasmon needs ε₁ near −3.5 and a small ε₂.", "From 0.3 eV, the lowest energy that is looked at, to 0.98 eV, ε₁ is negative for one polarisation and positive for another, and that is the widest of several such stretches. But to count as hyperbolic it has to be larger in size than ε₂ in both, and no such range is 0.05 eV wide. Within that stretch it comes nearest at 0.56 eV, where ε is −48 + 33i across c and 27 + 36i along c."]}, "run_times": {"this_property": ["r²SCAN single point with independent-particle optics (10 atoms, 256 k-points, 128-point k-mesh for the optics, 141 bands, k·p interpolation between the k-points): 3.1 min on 4 vCPUs (Intel Xeon)."]}}